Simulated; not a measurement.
{"formula": "HfCuGe", "space_group": "I4/mmm", "property": "Raman spectrum", "method": {"name": "harmonic modes at Γ, from force constants by perturbation theory in r²SCAN", "program": "The DFT code, with our own scripts for the modes and their symmetries", "known_error": "In our tests on 8 metals, half of 23 measured Raman lines were met within 2.1%, but three were 13 to 15% off."}, "notes": ["Only a few kinds of bond are examined in naming a mode's motion, so it may also stretch others.", "The lines' areas aren't calculated.", "The k-points can move a metal's low modes far: in our tests a denser mesh raised one by half in one metal, and made a large imaginary one real in another.", "The values leave out spin–orbit coupling."], "caution": "Some of these results are doubtful; see the notes after them.", "values": {"lines_allowed_by_symmetry": 4, "strongest_line_cm-1": null, "strongest_line_percent_of_area": null, "strongest_line_efficiency_1e-9_per_cm_per_sr": null, "total_efficiency_1e-9_per_cm_per_sr": null, "lines": [{"frequency_cm-1": 94, "symmetry": "Eg", "kinetic_energy_and_motion": "Hf 75%, Ge 25%"}, {"frequency_cm-1": 112, "symmetry": "A1g", "kinetic_energy_and_motion": "Hf 88%"}, {"frequency_cm-1": 209, "symmetry": "A1g", "kinetic_energy_and_motion": "Ge 88%; stretches Cu–Ge"}, {"frequency_cm-1": 229, "symmetry": "Eg", "kinetic_energy_and_motion": "Ge 75%, Hf 25%"}], "optical_modes_by_where_symmetry_allows_them": {"Raman": "2A1g + 2Eg", "infrared": "2A2u + 3Eu", "neither Raman nor infrared": "B2u"}}, "structure": {"cell": {"a": 3.766, "c": 13.452}, "sites": [["Hf", "4e", 0, 0, 0.1692], ["Cu", "4c", 0, 0.5, 0], ["Ge", "4e", 0, 0, 0.3728]], "relaxed_in": "r²SCAN", "starting_structure": "a calculated one from the Materials Project"}, "ground_state": {"method": "r²SCAN", "program": "dft", "energy_above_hull_meV_per_atom": 0, "magnetic_order": "none"}, "notes_on_the_results": {"notes": ["In r²SCAN the crystal has no gap, so any laser would be in resonance.", "A separate calculation of its harmonic spectrum, by frozen waves, found no imaginary mode at its own wavevectors."]}, "run_times": {"this_property": ["r²SCAN DFPT Γ-point phonons with their ground state (6 atoms, 1,125 k-points): 10 min on 16 vCPUs (AMD EPYC)."]}}